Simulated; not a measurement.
{"formula": "Sr2MnInS5", "space_group": "Cmc2_1", "property": "altermagnetism and spin splitting", "method": {"name": "r²SCAN", "program": "dft", "known_error": "Its classing of a given order agreed with a second analysis for all 137 antiferromagnets in our tests, so it is as sure as the calculated order and structure."}, "notes": ["These values belong to the calculated collinear order, which may well not be the real one, and another order would have others.", "The remaining notes are on the crystal's structure and ground state.", "r²SCAN can give a metal moments that are too large, or that the real one lacks, and can choose the wrong order."], "caution": "The crystal's structure or ground state is in some doubt; see the notes after the results.", "values": {"is_altermagnet": false, "largest_spin_moment_within_a_sphere_μB": 3.83, "best_other_order_less_best_altermagnet_meV_per_magnetic_atom": -12}, "structure": {"cell": {"a": 3.874, "b": 17.686, "c": 12.498}, "sites": [["Sr", "4a", 0, 0.1023, 0], ["Sr", "4a", 0, 0.1298, 0.3513], ["Mn", "4a", 0, 0.2302, 0.624], ["In", "4a", 0, 0.4373, 0.206], ["S", "4a", 0, 0.0583, 0.5876], ["S", "4a", 0, 0.2719, 0.9975], ["S", "4a", 0, 0.2954, 0.2445], ["S", "4a", 0, 0.3658, 0.6676], ["S", "4a", 0, 0.4949, 0.3796]], "relaxed_in": "r²SCAN", "starting_structure": "a calculated one from the Alexandria database"}, "ground_state": {"method": "r²SCAN", "program": "dft", "energy_above_hull_meV_per_atom": 77, "magnetic_order": "antiferromagnetic", "kind_of_order_is_decided_in_this_method": false}, "notes_on_the_results": {"notes": ["In the calculated order, spins are opposed in all of the Mn–Mn pairs at 3.87 Å. The real crystal's pattern can be another.", "It isn't an altermagnet, since a translation takes one spin's atoms to the other's, which makes the two spins' bands the same at every k-point. Of the orders that were searched, the best altermagnet lies 12 meV per Mn higher. That compares the best order of each sort on the structure and k-points of the search's rougher runs, and so leaves out what each gains by relaxing.", "The remaining notes are on the crystal's structure and ground state.", "The magnetic order is undecided, since the lowest states are too close to rank with confidence.", "In its magnetic order, a distortion shifts atoms by up to 0.04 Å, which is averaged out in the structure that is given.", "The ground state's bands, in r²SCAN, touch or overlap only slightly, and that functional can close a real gap."]}}